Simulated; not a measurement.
{"formula": "Gd(OH)Se", "space_group": "P2_1/m", "property": "Mössbauer parameters", "of": {"nucleus": "155Gd"}, "method": {"name": "r²SCAN", "program": "dft", "known_error": "In our tests its isomer shifts missed 17 measured ones by 0.02 mm/s on average, of a range of 0.7."}, "notes": ["The parameters are for atoms at rest. Velocities are for the γ ray of 86.5 keV. The coupling is eQVzz, for the ground level's tabulated quadrupole moment Q of +1270 mb (Stone, IAEA, INDC(NDS)-0833, 2021).", "The isomer shift is against a source in SmPd₃, from the density at the nucleus by a straight line that is fitted to the measured shifts of 17 sites. Thirteen of those sites are in closely related silicides, and none is in an oxide. In our tests on three metals, Vzz was 0.4 to 1.6 times the measured one.", "Spin–orbit coupling is left out, which can move the gradients at and beside Gd. In our tests it moved some heavy elements' by next to nothing, and Bi's in Bi₂Se₃ by over half.", "The gradients are those of the magnetic state, whose order, uneven filling of the orbitals or slight distortion can give a site a gradient or an asymmetry that the structure's symmetry forbids.", "The remaining notes are on the crystal's structure and ground state.", "The gap in r²SCAN is typically 20 to 30% too narrow, by our tests.", "r²SCAN can choose the wrong magnetic order, or give one to a crystal that really has none."], "structure": {"cell": {"a": 5.757, "b": 4.063, "c": 6.519, "beta": 114.31}, "sites": [["Gd", "2e", 0.1478, 0.25, 0.2808], ["O", "2e", 0.8297, 0.25, 0.9055], ["H", "2e", 0.6567, 0.25, 0.8959], ["Se", "2e", 0.6862, 0.25, 0.3539]], "relaxed_in": "r²SCAN", "starting_structure": "a calculated one, made by putting other elements into a structure from the Materials Project or the Crystallography Open Database and relaxing it with the learned potential PET-OMat"}, "values": {"sites": {"Gd": {"isomer_shift_mm_per_s": 0.54, "quadrupole_coupling_mm_per_s": 3.97, "Vzz_1e21_V_per_m2": 9.02, "asymmetry": 0.26, "Vzz_axis": "at 81° to its shortest bond (to O)"}}}, "ground_state": {"method": "r²SCAN", "program": "dft", "energy_above_hull_meV_per_atom": 0, "magnetic_order": "antiferromagnetic"}, "notes_on_the_results": {"notes": ["No hyperfine field is given, since in our tests at Eu and Gd its contact part was 3 to 8 times the whole measured field."]}, "run_times": {"this_property": ["r²SCAN single point with electric field gradients (16 atoms, 144 k-points, spin-polarised): 30 s on 16 vCPUs (Intel Xeon)."]}}